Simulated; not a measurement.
{"fragment": "cyclo[CH2CH2CH2CH2CH2]", "formula": "C5H10", "face": "RuAl(110)", "about": "Part of a network of reactions for the thermal atomic layer deposition of RuAl on itself. The slab was cut from the crystal at rev-vdW-DF2's lattice (a = 2.993 Å), and is 6.3 Å thick, with its lowest 50% of atoms held and Al and Ru outermost. In rev-vdW-DF2 its surface energy is 42% above that of the lowest face that was tried, (100), at chemical potentials midway between those of the film's equilibria with its two neighbouring solids. In rev-vdW-DF2's tests of this slab with Cl, CO and an adatom, a finer k-mesh than the energies' moved an energy of adsorption by up to 0.007 eV (0.4%), a wider cell (where the site was the same) by 0.01 eV (0.6%), and more held layers by 0.05 eV (2.7%), where the percentages are of those energies' mean size. The clean slab has no moment in rev-vdW-DF2, but r²SCAN+rVV10 has a magnetic state that is 1 meV an atom lower, which isn't used.", "method": "Plane-wave PAW DFT. rev-vdW-DF2 made the structures and vibrations, from starts that learned potentials proposed, and r²SCAN+rVV10, optB88-vdW and RPBE are single points on those structures. optB88-vdW is close kin to rev-vdW-DF2, so their agreement shows little, and RPBE has no dispersion, so it binds large fragments too weakly. A star marks what is adsorbed. Each fragment is alone in its cell on a clean face, where a film that grows is crowded and rough. Energies are electronic, with no zero-point energy unless they say so. The slab is Al32Ru32, with its lowest 32 atoms held, in a cell of 1.01 nm² by 25 Å, with a dipole correction. Its k-mesh is 2×2 shifted for structures and 3×3 for energies, which are extrapolated from a Gaussian smearing of 0.2 eV. Each energy had a search for lower electronic states. rev-vdW-DF2's also tested for a magnet, and the other methods have spin only where it found one. Free molecules and solids were relaxed in rev-vdW-DF2 too, in cells and meshes of their own, and each method has one cutoff for them and the slab. Atoms count as bonded within 1.22 times the sum of their covalent radii plus 0.1 Å, and hollows of different stacking aren't told apart. Wavenumbers are with the slab held still, so by the reduced mass the stretch of a bond to one of its atoms is too low, by up to about half where that atom is much the lighter.", "search": "The learned potential PET-MAD relaxed 112 starts, which were made by docking it at random sites. It then tried 96 changes to the lowest. Another learned potential relaxed 144 more starts. DFT relaxed 5 of the proposed structures.", "known_errors": ["Against 9 binding energies of H, O and small molecules on Ru, Rh and Ir, derived from measurements, the mean absolute error was 0.33 eV (29% of the mean size) in rev-vdW-DF2, 0.49 (43%) in r²SCAN+rVV10, 0.33 (29%) in optB88-vdW and 0.29 (25%) in RPBE. In rev-vdW-DF2, all of them were too strong. RPBE's error is mostly that of NH₃ and two alkanes, which it binds too weakly or not at all. In rev-vdW-DF2, 7 differences between them of over 0.2 eV (0.61 on average) were 25% off, and 100% had the right sign. So rev-vdW-DF2 missed our pass mark (0.2 eV and 25%, with differences under 50% off and 85% right in sign). Trends between faces are barely tested. No measured case had a halogen, a precursor or a large ligand, or was on Mo or a compound.", "A random 75 early fragments were searched again, about three times as hard and from another seed. In rev-vdW-DF2 that found a state over 0.1 eV lower (3% of a mean formation energy) in 6 of them, by at most 0.8 eV. The larger ones among them had had about 50 to 65 starts on PET-MAD, where later ones have 112."], "adsorption_energy_eV": {"reaction": "cyclo[CH2CH2CH2CH2CH2](g) → cyclo[CH2CH2CH2CH2CH2]*", "rev-vdW-DF2": -0.73, "r²SCAN+rVV10": -0.82, "optB88-vdW": -0.79, "RPBE": 0.17, "range": "0.99 eV, 158% of their mean size (0.09 eV without RPBE)", "signs": "differ, but only by RPBE's"}, "formation_energy_eV": {"reaction": "5 CH4(g) → cyclo[CH2CH2CH2CH2CH2]* + 5 H2(g)", "rev-vdW-DF2": 2.73, "r²SCAN+rVV10": 3.11, "optB88-vdW": 2.69, "RPBE": 4.28, "range": "1.59 eV, 50% of their mean size (0.42 eV without RPBE)", "signs": "agree"}, "desorption": {"about": "Whole, by detailed balance with an ideal gas, assuming that every collision sticks with no barrier, on 15 sites a nm². It may react sooner. The adsorbate's atoms vibrate harmonically on a rigid slab, with imaginary modes and those under 50 cm⁻¹ raised to that, which understates the entropy of what is loosely bound.", "°C": [200, 300, 400], "rev-vdW-DF2_zero_point_change_on_adsorbing_eV": -0.05, "free_energy_of_adsorption_at_10_Pa_eV": {"rev-vdW-DF2": [0.46, 0.71, 0.95], "r²SCAN+rVV10": [0.37, 0.62, 0.86], "optB88-vdW": [0.4, 0.65, 0.9]}, "log10_rate_constant_per_s": {"rev-vdW-DF2": [8.8, 10.1, 11.0], "r²SCAN+rVV10": [7.9, 9.4, 10.4], "optB88-vdW": [8.2, 9.7, 10.6], "range": [0.9, 0.7, 0.6]}, "unbound_at_this_structure_or_too_weakly_bound_for_a_rate_in": ["RPBE"]}, "in_rev-vdW-DF2": {"bonded": "no bond to the slab", "bonds_to_the_slab_Å": "none, and the nearest contact is 2.08 Å", "own_bonds_Å": {"C1–C4": 1.53, "C4–C7": 1.54, "C7–C10": 1.56, "C1–C13": 1.53, "C10–C13": 1.54}, "bader_charge_e": -0.01, "bader_charges_e": {"C1": 0.04, "C4": 0.03, "C7": 0.03, "C10": 0.03, "C13": 0.03}, "work_function_eV": {"clean": 4.91, "with_it": 4.29}, "largest_move_of_a_slab_atom_Å": 0.03, "wavenumbers_cm-1": "39 54 65 110 125 135 167 300 528 595 732 776 831 871 881 897 907 941 1006 1026 1116 1139 1146 1174 1215 1217 1231 1264 1295 1297 1331 1340 1423 1428 1447 2533 2554 2919 2926 2930 2961 2972 2981 3002 3005", "poses_and_their_eV_above_it_on_the_structures_mesh": [["no bond to the slab", 0.0], ["no bond to the slab", 0.09]], "structure_Å": "C1 0.00 0.00 3.56; H2 -0.80 0.56 3.06; H3 -0.15 0.10 4.65; C4 1.40 0.48 3.19; H5 1.68 1.45 3.62; H6 1.45 0.62 2.07; C7 2.33 -0.68 3.60; H8 3.19 -0.77 2.91; H9 2.74 -0.50 4.60; C10 1.44 -1.96 3.59; H11 1.41 -2.41 4.60; H12 1.83 -2.73 2.91; C13 0.03 -1.48 3.19; H14 -0.08 -1.57 2.07; H15 -0.78 -2.08 3.62"}, "run_times": ["a search for a fragment's poses with the learned potential PET-MAD (79 atoms): 715 s on 16 vCPUs (Intel Xeon).", "relaxations with a learned potential, and not DFT (79 atoms): 24 s on one shared H100.", "rev-vdW-DF2 relaxation of a slab, 6 runs (64 to 79 atoms): 22 to 238 s each on 16 vCPUs (AMD EPYC, Intel Xeon).", "rev-vdW-DF2 single point on a slab, with a search for lower electronic states, 3 runs (64 to 79 atoms): 15 to 615 s each on 16 vCPUs (AMD EPYC, Intel Xeon).", "r²SCAN+rVV10 single point on a slab, with a search for lower electronic states, 2 runs (64 to 79 atoms): 121 to 202 s each on 16 vCPUs (AMD EPYC, Intel Xeon).", "optB88-vdW single point on a slab, with a search for lower electronic states, 2 runs (64 to 79 atoms): 29 to 118 s each on 16 vCPUs (AMD EPYC, Intel Xeon).", "RPBE single point on a slab, with a search for lower electronic states, 2 runs (64 to 79 atoms): 24 to 40 s each on 16 vCPUs (AMD EPYC, Intel Xeon).", "rev-vdW-DF2 force constants of an adsorbate by finite differences in the DFT code, 3 runs (79 atoms): 362 to 481 s each on 16 vCPUs (AMD EPYC, Intel Xeon)."]}